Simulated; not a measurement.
{"formula": "FeNiP", "space_group": "P4/nmm", "property": "Bader charges", "method": {"name": "r²SCAN, with Bader's analysis of the density", "program": "our DFT code", "known_error": "In our tests on over 100 crystals, our DFT code's and VASP's mean charges of an element differed by 0.01 e in the median, and by about 0.3 e at most, in perchlorates, where our DFT code's match a calculation with all the electrons."}, "notes": ["A Bader charge is not an oxidation state: in a salt it's usually smaller, and in an alloy it also counts how the atoms share the space.", "Our own script averages the atoms' charges, and gives any maximum of the density on a bond between two like atoms of a non-metal or metalloid to those atoms.", "Electrons between the atoms, as in an electride, count as an atom's unless the density has a maximum there.", "The remaining notes are on the crystal's structure and ground state.", "r²SCAN puts the magnetic metals Cr, Fe and Co too low in energy beside many of their compounds, so one that has been made can seem unstable, most of all where that element is among its competing phases.", "r²SCAN can give a metal moments that are too large, or that the real one lacks, and can choose the wrong order."], "caution": "The crystal's structure or ground state is in some doubt; see the notes after the results.", "values": {"mean_charges_e": {"Fe": 0.65, "Ni": 0.07, "P": -0.73}, "mean_basin_volumes_Å3": {"Fe": 10.3, "Ni": 9.6, "P": 14.3}}, "structure": {"origin_choice": 2, "cell": {"a": 3.443, "c": 5.761}, "sites": [["Fe", "2c", 0.25, 0.25, 0.3648], ["Ni", "2a", 0.75, 0.25, 0], ["P", "2c", 0.25, 0.25, 0.7468]], "relaxed_in": "r²SCAN", "starting_structure": "a calculated one from the Alexandria database"}, "ground_state": {"method": "r²SCAN", "program": "our DFT code", "energy_above_hull_meV_per_atom": 31, "magnetic_order": "antiferromagnetic"}, "notes_on_the_results": {"notes": ["The remaining notes are on the crystal's structure and ground state.", "The crystal lies 31 meV per atom above another structure of this formula, one built by analogy with a form of FeCoP, in space group Pnma.", "Another structure of this formula, one from the Materials Project in space group P-62m, lies 19 meV per atom below the crystal."]}, "run_times": {"this_property": ["Our DFT code, r²SCAN single point with Bader charges (6 atoms, 1,176 k-points, spin-polarised): 56 s on 4 vCPUs (AMD EPYC)."]}}